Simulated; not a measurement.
{"formula": "GaSbO4", "space_group": "P2_1/c", "property": "spin–orbit splittings at the band edges", "method": {"name": "r²SCAN with spin–orbit coupling", "program": "dft", "known_error": "In our tests on 11 semiconductors with no atom heavier than tellurium, r²SCAN's split-off energies were typically 5% under the measured ones (in Carrier and Wei, arXiv:cond-mat/0403409), while its gaps are usually too narrow, and its spin splittings have had only one test against measurement (Sakano et al., arXiv:1205.3005)."}, "notes": ["The bands, and so the gap, were made self-consistent with spin–orbit coupling, with no atom moved.", "The crystal has an inversion, which with time reversal keeps every level twofold, so no band's spins are split.", "The remaining notes are on the crystal's structure and ground state.", "The gap in r²SCAN is typically 20 to 30% too narrow, by our tests."], "structure": {"cell": {"a": 5.514, "b": 4.626, "c": 5.552, "beta": 113.59}, "sites": [["Ga", "2a", 0, 0, 0], ["Sb", "2d", 0.5, 0, 0.5], ["O", "4e", 0.1561, 0.193, 0.3457], ["O", "4e", 0.3465, 0.6982, 0.6528]], "relaxed_in": "r²SCAN", "starting_structure": "a calculated one from the Alexandria database"}, "values": {"r²SCAN_gap_without_the_coupling_eV": 1.98, "r²SCAN_gap_with_the_coupling_eV": 1.98, "valence_top_at": "Γ", "conduction_bottom_at": "Γ", "valence_spin_splitting_meV": 0, "valence_spin_splitting_coefficient_α_eV_Å": 0, "conduction_spin_splitting_meV": 0, "conduction_spin_splitting_coefficient_α_eV_Å": 0}, "ground_state": {"method": "r²SCAN", "program": "dft", "energy_above_hull_meV_per_atom": 0, "magnetic_order": "none"}, "notes_on_the_results": {"notes": ["Without the coupling, neither edge is a threefold level that lies clear of the other bands, so no split-off energy is given."]}, "run_times": {"this_property": ["r²SCAN+SOC single point with band energies (12 atoms, 64 k-points, with a search for the band edges over many further k-points): 9 s on 16 vCPUs (AMD EPYC)."]}}